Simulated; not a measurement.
{"formula": "TaRhGa", "space_group": "P-62m", "property": "plasma frequency and Fermi velocity", "method": {"name": "r²SCAN", "program": "The DFT code and BoltzTraP2 26.3.1", "known_error": "In our tests on 28 metals, its plasma frequencies missed the measured ones by 13% in the median and were mostly too high, most of all in the magnets Fe and FeSn, at 1.7 and 2.6 times the measured."}, "notes": ["BoltzTraP2 interpolated the bands from 144 irreducible k-points. The sums over the Fermi surface are at 300 K, without spin–orbit coupling. The plasma frequency is Drude's, unscreened. All electrons are taken to have one mean free path λ, which isn't calculated. Correlations that make electrons heavier are left out."], "structure": {"cell": {"a": 7.398, "c": 2.886}, "sites": [["Ta", "3f", 0.3659, 0, 0], ["Rh", "1a", 0, 0, 0], ["Rh", "2d", "1/3", "2/3", 0.5], ["Ga", "3g", 0.7042, 0, 0.5]], "relaxed_in": "r²SCAN", "starting_structure": "a calculated one, made by putting other elements into a structure from the Materials Project or the Crystallography Open Database and relaxing it with the learned potential PET-OMat"}, "values": {"plasma_frequency_eV": 3.11, "rms_fermi_velocity_1e5_m_per_s": 3.23, "resistivity_times_mean_free_path_1e-16_ohm_m2": 19.3, "lowest_plasma_frequency_eV": 2.23, "highest_plasma_frequency_eV": 4.36, "resistivity_times_mean_free_path_along_best_axis_1e-16_ohm_m2": 10.9, "resistivity_times_mean_free_path_along_worst_axis_1e-16_ohm_m2": 31.5}, "ground_state": {"method": "r²SCAN", "program": "dft", "energy_above_hull_meV_per_atom": 27, "magnetic_order": "none"}, "notes_on_the_results": {"notes": ["The plasma frequency is 2.23 eV in the ab plane and 4.36 along c, with a root mean square of 3.11. On their own k-mesh, these sums have 0.54 states per eV and atom at the Fermi level.", "The resistivity times λ is 31.5 × 10⁻¹⁶ Ω m² in the ab plane and 10.9 along c, with a harmonic mean of 19.3."]}, "run_times": {"this_property": ["r²SCAN single point with band energies, 2 runs (9 atoms, 378 k-points): 26 s (bands at 72 k-points) and 39 s (bands at 144 k-points) on 4 vCPUs (AMD EPYC).", "r²SCAN single point with band energies (9 atoms, 378 k-points, bands at 320 k-points): 21 s on 16 vCPUs (AMD EPYC).", "BoltzTraP2, band interpolation and Boltzmann transport, 2 runs (9 atoms, 7 bands): 6 s (72 irreducible k-points) and 6 s (144 irreducible k-points) on 4 vCPUs (AMD EPYC).", "Together these used 11 vCPU-minutes."]}}